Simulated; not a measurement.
{"formula": "Li4WO5", "space_group": "P-1", "property": "Seebeck coefficient against doping and temperature", "of": {"carriers": "electrons"}, "method": {"name": "Boltzmann equation at a constant relaxation time, on r²SCAN's bands with spin–orbit coupling", "program": "The DFT code and BoltzTraP2 26.3.1", "known_error": "In our only tests with gaps over 1 eV in r²SCAN, on three oxides and TiCoSb, whose gaps reach 2.2 eV, it fell short of all 14 measured coefficients, typically by a third."}, "notes": ["BoltzTraP2 interpolated the bands from 372 k-points that symmetry leaves distinct, and misses further points near the edges by about 1 meV.", "Each mass is that of one parabolic band with as many electrons and the same conductivity or Seebeck coefficient.", "The values without an axis are for grains of all orientations side by side. In so low a symmetry the axes are the conductivity's principal ones, which are found anew at each doping and temperature.", "While one sign of carrier conducts, the coefficient depends on how the relaxation time changes with energy, and not on its length. The second set of values has scattering in proportion to the density of states, which in doped crystals missed measurements by more, nearly always falling short, and sometimes had the wrong sign.", "Doping only moves the Fermi level in the static crystal's bands, which is crude at 10²¹ per cm³. Phonon drag and polarons are left out, and whether the crystal can be so doped or so heated isn't calculated.", "The remaining notes are on the crystal's structure and ground state.", "In a wide-gap oxide of Ti, V, Nb, Ta, Mo or W, the gap in r²SCAN is typically 0 to 15% below the measured edge of absorption, by our tests."], "caution": "Some of these results are doubtful; see the notes after them.", "values": {"net_doping_per_cm3": [1e+18, 1e+19, 1e+20, 1e+21], "seebeck_coefficient_microvolt_per_K": {"300 K": [-747, -549, -351, -155], "600 K": [-794, -596, -397, -197], "900 K": [-821, -622, -424, -224]}, "seebeck_coefficient_with_scattering_by_density_of_states_microvolt_per_K": {"300 K": [-711, -513, -316, -131], "600 K": [-772, -573, -375, -176], "900 K": [-802, -603, -405, -205]}, "seebeck_coefficient_by_axis_microvolt_per_K": {"best conducting": {"300 K": [-741, -543, -345, -151], "600 K": [-791, -592, -394, -194], "900 K": [-816, -618, -419, -219]}, "second": {"300 K": [-750, -552, -355, -162], "600 K": [-799, -600, -402, -200], "900 K": [-823, -624, -426, -225]}, "third": {"300 K": [-756, -557, -358, -153], "600 K": [-796, -597, -399, -200], "900 K": [-828, -630, -431, -233]}}, "conductivity_over_relaxation_time_1e18_per_ohm_m_s": {"300 K": [0.0066, 0.066, 0.65, 6.1], "600 K": [0.0047, 0.047, 0.46, 4.3], "900 K": [0.0033, 0.033, 0.32, 3.0]}, "conductivity_over_relaxation_time_by_axis_1e18_per_ohm_m_s": {"best conducting": {"300 K": [0.01, 0.1, 0.99, 9.0], "600 K": [0.0068, 0.068, 0.68, 6.2], "900 K": [0.0047, 0.047, 0.47, 4.3]}, "second": {"300 K": [0.0053, 0.053, 0.53, 5.1], "600 K": [0.0039, 0.039, 0.39, 3.7], "900 K": [0.0028, 0.028, 0.28, 2.6]}, "third": {"300 K": [0.0045, 0.045, 0.45, 4.2], "600 K": [0.0032, 0.032, 0.32, 2.9], "900 K": [0.0023, 0.023, 0.23, 2.1]}}, "fermi_level_above_the_conduction_band_bottom_eV": {"300 K": [-0.17, -0.11, -0.05, 0.03], "600 K": [-0.39, -0.27, -0.15, -0.02], "900 K": [-0.63, -0.45, -0.27, -0.08]}, "conductivity_mass_in_electron_masses": {"300 K": [4.3, 4.3, 4.3, 4.6], "600 K": [6.0, 6.0, 6.1, 6.6], "900 K": [8.6, 8.6, 8.7, 9.4]}, "seebeck_mass_in_electron_masses": {"300 K": [7.1, 7.1, 7.1, 6.4], "600 K": [5.1, 5.1, 5.1, 4.7], "900 K": [4.2, 4.2, 4.2, 3.9]}, "highest_power_factor_over_relaxation_time_1e10_W_per_m_K2_s": {"300 K": 15, "600 K": 17, "900 K": 15}, "doping_at_that_power_factor_per_cm3": {"300 K": 7e+20, "600 K": 1e+21, "900 K": 1e+21}, "seebeck_coefficient_at_that_power_factor_microvolt_per_K": {"300 K": -181, "600 K": -197, "900 K": -224}, "gap_of_these_bands_eV": 3.91}, "structure": {"cell": {"a": 5.059, "b": 5.094, "c": 7.703, "alpha": 108.5, "beta": 101.8, "gamma": 101.29}, "sites": [["Li", "1a", 0, 0, 0], ["Li", "1f", 0.5, 0, 0.5], ["Li", "2i", 0.0703, 0.1929, 0.6977], ["Li", "2i", 0.1945, 0.3846, 0.3893], ["Li", "2i", 0.2788, 0.5965, 0.0982], ["W", "2i", 0.3917, 0.7795, 0.7821], ["O", "2i", 0.0737, 0.6094, 0.8451], ["O", "2i", 0.1663, 0.8118, 0.5722], ["O", "2i", 0.2779, 0.0107, 0.249], ["O", "2i", 0.3684, 0.1752, 0.9583], ["O", "2i", 0.4494, 0.4313, 0.664]], "relaxed_in": "r²SCAN", "starting_structure": "a calculated one from the Open Quantum Materials Database"}, "ground_state": {"method": "r²SCAN", "program": "dft", "energy_above_hull_meV_per_atom": 0, "magnetic_order": "none"}, "notes_on_the_results": {"notes": ["The bands have a gap of 3.91 eV, against a gap of 3.98 eV without spin–orbit coupling.", "Within 0.3 eV of their bottom, the conduction bands have minima at a point near k = (0.31, −0.45, 0.3) (2 valleys), at the zone-boundary point k = (0.5, −0.5, 0) (one valley, 0.15 eV higher) and at the zone-boundary point k = (0.5, −0.5, 0.5) (one valley, 0.27 eV higher). Here k is in the reciprocal axes of the conventional cell. Valleys with a barrier of under 15 meV between them count as one.", "The highest power factor is sought among the dopings of 10¹⁷ to 10²¹ per cm³ that give the coefficient the carriers' own sign, and leave the Fermi level within 0.5 eV of the gap. At 600 and 900 K it is still rising at one of those limits.", "The remaining notes are on the crystal's structure and ground state.", "Learned potentials relaxed some other structures of this formula and put them higher, and DFT didn't calculate them, so one may still be lower."]}, "run_times": {"this_property": ["r²SCAN+SOC single point with band energies, 2 runs (20 atoms, 72 k-points): 21 s (bands at 109 k-points) and 56 s (bands at 303 k-points) on 16 vCPUs (AMD EPYC).", "BoltzTraP2, band interpolation and Boltzmann transport (20 atoms, 17 bands, 372 irreducible k-points): 9 s on 4 vCPUs (AMD EPYC).", "BoltzTraP2, band interpolation and search for valleys (20 atoms, 17 bands, 372 irreducible k-points): 4 s on 4 vCPUs (AMD EPYC).", "Together these used 21 vCPU-minutes."]}}